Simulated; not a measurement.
{"film": "amorphous In–W oxide (In:W = 5:1)", "defect": "a proton", "series": "Protons in whole cells of amorphous oxides, from film to film", "method": "Plane-wave PAW DFT in our DFT code, at the one k-point (¼, ¼, ¼) and at the film's own fixed lattice. r²SCAN found the structures, with the middle of a smooth cutoff at 330 eV in the searches and then at 540 eV. HSE06, DD-PBE0 and HISS are single points at those structures, at 510 eV. DD-PBE0 has 1/ε∞ = 0.258 of exact exchange, by the film's calculated ε∞, and HISS is a double range-separated hybrid. An even number of electrons was relaxed without spin, and then tested for a lower magnetic state in r²SCAN, but in the hybrids' single points only where W has about a fifth or more of r²SCAN's highest filled level. \"HSE06, relaxed\" has each structure converged again in HSE06. The search alone was at the k-point (½, ½, ½). A site is named by the metals about its O in the perfect film. The proton was relaxed from three starts on every O, and from more on the lower ones, with no anneal of the film. The hydride was relaxed in holes throughout the cell, and again about the lowest. No search was made for single electrons on one or two W ions, which r²SCAN may not hold. A minimum or a hop wasn't kept if its atoms that move over 0.5 Å are 20 or more, and form a chain across the cell, and so join their own images. A glass can relax for good when it's disturbed. So at low or limiting minima the defect was undone and the film relaxed, and any gain of over 0.05 eV was added back there, and at each minimum that is nearer to that film than to the first. That test can miss a gain, so a low site may still owe some of its depth to one. It can also find a gain that a form hadn't taken, which puts that form too high. At −1, H was also searched throughout the cell as a hydroxyl beside two electrons that metals trap, mostly by drawing two metals together as the O between them made way, or by making room for a lone pair on any Sn, Sb or Ge. That search was at (¼, ¼, ¼), and passed over any form whose undoing left the glass itself lower. Each such form has its own correction for images. It had no hops, so how fast it arises is unknown. Hops between those minima were then tried in rounds, the likeliest to carry the flow first, by nudged elastic bands or from guessed saddles, and each saddle was converged and relaxed down both sides. It gets the lesser of their gains, and lies no lower than either. A converged elastic band also joins its own ends, at its top, and a low one that failed to was run longer, with twice the images. A band can step over a narrow saddle or a gain, or pass through a minimum or a hop that spans the cell, and so may join its ends too low. The search paired only minima whose O lie within 3.5 Å in the perfect film, and tried at most two hops between two O. But the film can shift two O together, so a last stage also allowed pairs whose O lie further apart, and any hop that was guessed to be low. It tried those that were likely to lower the way across, in up to six rounds. The long-range barrier is the top of the lowest way that was found from a site to its own periodic image, over the cell's lowest site, without the zero-point energy. The diffusivity D is that of one defect in equilibrium on the whole periodic network, as the mean of three axes. The search aims at the lowest way in any direction, so D is often that of one channel, which repeats from cell to cell. Rates are from harmonic transition-state theory with quantum modes and no thermal expansion, times Skodje and Truhlar's tunnelling factor for a parabolic barrier. A prefactor is one saddle's rate divided by exp(−barrier/kT), so it includes the zero-point energy, which the barrier leaves out. Every method's rate has r²SCAN's prefactor, in which any other mode within 15 cm⁻¹ of zero counts as 15. The modes are the whole cell's, at the search's settings. A site's share of the time includes its vibrations' free energy, and a rate from the lowest site counts only for that site's share. Only the sites and saddles that matter most were converged at 540 eV, and have their own hybrids and modes. The rest keep the search's energies, moved as those moved on average, though a hybrid can reorder them by a few tenths of an eV. A step's free energy is never taken as lower than that of either end. Where unconverged minima more than halved D in that way, the weightiest were converged too. A missed hop would make D too low, and a missed deeper site too high. A real film also has rarer and deeper sites than one cell, and other defects that trap, so fewer defects should move more slowly there. A formation energy has the Fermi level at the same method's conduction edge, with the atoms at rest, counts O from ½O₂ and H from ½H₂, and has Kumagai and Oba's correction for a charge's images, as the mean over the cell's converged structures at that charge. The level is the Fermi level at which the lowest forms that were found at the two charges tie, wherever they lie in the cell. It's counted from that edge, so one in the gap is negative. D at the edge is for the Fermi level at the conduction edge, if the proton freely becomes the cell's lowest hydride or, where that was searched, its lowest hydroxyl beside two trapped electrons, which are assumed not to move. It counts H's own three modes in each. A hydride can in fact hop, which may raise it by several decades where the (+1/−1) level is in the gap, while a lower form at −1 would lower it. A metal counts as bonded to O and to H within 2.65 and 2.45 Å for In and 2.55 and 2.25 Å for W. A bond to O is broken or made if it passes that by 0.15 Å on both sides.", "film's_making": "The film is modelled by 6 cubic and periodic cells of 165 atoms, with no surface and no hydrogen of their own. They're fully oxidised (In at +3, W at +6), so no cation dopes them, and they have no carriers. A learned potential cooled each from a melt, at 30 K/ps from 1,900 to 700 K, at no pressure. Its cations began mixed at random, and cells so small can't show whether they would separate. r²SCAN relaxed the cells to zero pressure, though a cube keeps a shear stress, mostly of 1 to 2 GPa, and aged them: it put a vacancy (neutral, and +2) or a proton at each O, or a hydride beside each metal atom, relaxed, undid that and relaxed again, and kept forms that were over 0.04 eV lower with no O–O or metal–metal bond. A wider search can still find lower ones. A sputtered or ALD film isn't made so, and its structure may differ.", "known_errors": "The following tests are of the same methods in amorphous In–Ga–Zn oxides, and not in this film. In six cells of different compositions, r²SCAN's search went on with more starts at every O and about 70% more hops, but within its limits on which minima it pairs. That moved the barrier by at most 0.04 eV (3%), and D at 300 °C by at most 0.4 of a decade. An anneal by a learned potential, of 32 ps at up to 900 K, then led to a deeper site in two, by 0.12 and 0.18 eV (9 and 15% of the barrier, and about a decade in D), or in all six, by up to 0.5, if changes that span the cell count. In 14 cells the lowest site and the two weightiest saddles were converged again in a cell eight times as large, in r²SCAN at the lower cutoff and with no new search. The heights of 27 saddles moved by 0.12 eV (root mean square; 9% of the mean barrier), and by up to 0.3, while 1 didn't converge. None of those cells was of lowered density. Some of a site's depth in a hybrid may be a gain of the film's that r²SCAN lacks. The remaining tests were of single hops in such films. At the full cutoff and with opposite finite differences, 12 hops' r²SCAN prefactors moved by 0.08 of a decade (root mean square; 20%), but the harmonic approximation itself wasn't tested. At the same structures, 31 r²SCAN barriers differed in VASP by 0.05 eV (root mean square; 6%). Against the RPA at the same structures, 36 barriers of defects with H were on average 12% lower in r²SCAN, and 7 to 8% in HSE06 and DD-PBE0, while HISS's scattered by 12%. For 24 of bare vacancies, the root mean square difference was 5% in HSE06 and DD-PBE0, 10% in r²SCAN and 14% in HISS.", "lab_check": "Nothing that this method gives for defects in this film has been checked against measurements. Against six measured amorphous oxides with Sn or Mg, HSE06's gaps were on average 31% too narrow, and HISS's and DD-PBE0's 12 and 15% off (root mean squares). What follows is of the same method in oxides of In, Ga and Zn alone. For H⁺ in crystalline In₂O₃, HSE06's diffusivity at 450 °C was 6 times the measured one, within our bar of 30 times, but its activation energy was 44% (0.21 eV) too high, which misses our bar of 25%. In amorphous InGaZnO₄, HSE06's diffusivity (a geometric mean of eight cells) was off from four measured ones by a factor of 12 (from the logarithms' root mean square), within the bar of 30, being about 12 times too low at 100 °C and 19 times too high at 400. Its activation energy was 54% (0.44 eV) over the slope through those four, which misses the bar of 25%, and the other methods' were 46 to 68% over. The search was widened after the first comparison, in which HSE06 had a factor of 14 and 61%. The four are from one study, by way of a later paper's figure, of films rich in H whose ratio we took to be 1:1:1, and don't lie on one line: deuterium's slope up to 200 °C is 0.89 eV, and H's from 300 °C is 1.29. In crystalline ZnO, where we set no bar as measured slopes disagree, HSE06's diffusivity at 300 °C was about 85 times two measured ones, which traps may lower. Models of films' anneals and transistors' drift that were built on like calculations have missed their tests against measurements.", "cell": {"name": "cell 4", "atoms": "In50 W10 O105", "side_Å": 13.16, "film's_density_g/cm³": 6.73, "defects_per_cm³": "4e+20"}, "search": "468 relaxations and 396 tried hops gave 339 minima and 310 saddles that were kept. Of those, 7 sites and 12 tops were converged at 540 eV and kept, which in r²SCAN at 300 °C have 96% of the defect's time and 58% of the resistance. The main ones are given.", "lowest_sites": [{"site": "O 76 (In3)", "hydrogen": [{"nearest_O_Å": 0.968, "next_O_Å": 2.52, "between_those_O_Å": 2.95, "nearest_O's_metals": "In at 2.13 Å (6 O), In at 2.33 Å (6 O)", "Bader_charge_e": 0.57}], "film's_change": {"furthest_move": "O by 0.81 Å", "move_over_0.5_Å": "1 O and 1 In", "bonds_broken": "2 In–O", "bonds_made": "1 In–O"}, "over_the_lowest_eV": {"r²SCAN": 0.0, "HSE06": 0.0, "DD-PBE0": 0.0, "HISS": 0.0, "HSE06, relaxed": 0.0}, "share_of_the_defect's_time_in_r²SCAN": {"100 °C": "41%", "400 °C": "21%"}}, {"site": "O 76 (In3)", "hydrogen": [{"nearest_O_Å": 0.967, "next_O_Å": 2.48, "between_those_O_Å": 2.84, "nearest_O's_metals": "In at 2.14 Å (6 O), In at 2.34 Å (6 O)", "Bader_charge_e": 0.56}], "film's_change": {"furthest_move": "In by 0.56 Å", "move_over_0.5_Å": "1 In and 1 O", "bonds_broken": "1 In–O", "bonds_made": "2 In–O"}, "over_the_lowest_eV": {"r²SCAN": 0.01, "HSE06": 0.04, "DD-PBE0": 0.04, "HISS": 0.1, "HSE06, relaxed": 0.05}, "share_of_the_defect's_time_in_r²SCAN": {"100 °C": "7%", "400 °C": "3%"}}, {"site": "O 76 (In3)", "hydrogen": [{"nearest_O_Å": 0.968, "next_O_Å": 2.55, "between_those_O_Å": 2.97, "nearest_O's_metals": "In at 2.17 Å (6 O), In at 2.32 Å (6 O)", "Bader_charge_e": 0.56}], "film's_change": {"furthest_move": "O by 0.90 Å", "move_over_0.5_Å": "3 O and 3 In", "bonds_broken": "5 In–O", "bonds_made": "2 In–O"}, "over_the_lowest_eV": {"r²SCAN": 0.1, "HSE06": 0.07, "DD-PBE0": 0.08, "HISS": 0.09, "HSE06, relaxed": 0.07}, "share_of_the_defect's_time_in_r²SCAN": {"100 °C": "14%", "400 °C": "27%"}}], "lowest_way_across_in_r²SCAN": {"steps": 16, "sites": "O 160 (In2W), O 119 (In4), O 68 (In4), O 71 (In4), O 79 (In3), O 67 (In2W), O 149 (InW), O 74 (In3), O 73 (InW), O 117 (In2W), O 160 (In2W)"}, "limiting_steps": [{"step": "the proton moves to another O, with its O–H bond whole at the top", "top": "a saddle", "sites": ["In3", "In2W"], "H_moves_Å": 2.12, "film's_change": {"furthest_move": "O by 0.90 Å", "move_over_0.5_Å": "2 O and 1 In", "bonds_broken": "2 In–O", "bonds_made": "1 In–O and 1 W–O"}, "hydrogen": [{"nearest_O_Å": 0.978, "next_O_Å": 2.11, "between_those_O_Å": 2.72, "nearest_O's_metals": "W at 1.92 Å (5 O), In at 2.39 Å (6 O)", "Bader_charge_e": 0.64}], "atoms_within_3.5_Å_of_the_moving_H_xyz": "H 0.00 0.00 0.00; O -0.47 0.57 0.64; O 2.06 -0.37 0.27; W -2.36 0.91 0.52; In 1.37 2.09 0.69; O 0.82 2.10 -1.31; O -1.62 -0.18 -2.37; O -2.85 -0.77 0.34; In 1.77 -2.07 1.28; O -2.54 2.10 -0.83; O 1.72 1.40 2.62", "imaginary_wavenumber_cm⁻¹": 33, "over_the_lowest_site_eV": {"r²SCAN": 1.24, "HSE06": 1.34, "DD-PBE0": 1.35, "HISS": 1.52, "HSE06, relaxed": 1.34}, "prefactor_from_r²SCAN's_lowest_site_THz": {"100 °C": 29.0, "200 °C": 22.0, "300 °C": 19.0, "400 °C": 17.0}, "share_of_the_network's_resistance_in_r²SCAN": {"100 °C": "42%", "400 °C": "16%"}, "sets_the_barrier_in": ["HSE06, relaxed"]}, {"step": "the film rearranges about the defect", "top": "a shallow minimum, from which the path falls with no saddle", "sites": ["In2W"], "H_moves_Å": 0.19, "film's_change": {"furthest_move": "O by 0.94 Å", "move_over_0.5_Å": "1 O", "bonds_broken": "1 In–O"}, "hydrogen": [{"nearest_O_Å": 0.974, "next_O_Å": 2.34, "between_those_O_Å": 3.0, "nearest_O's_metals": "W at 1.93 Å (5 O), In at 2.33 Å (6 O)", "Bader_charge_e": 0.64}], "atoms_within_3.5_Å_of_the_moving_H_xyz": "H 0.00 0.00 0.00; O -0.23 0.53 0.78; O -1.29 -0.08 -1.95; W -2.10 0.99 0.87; O 2.44 -0.25 0.66; O 1.15 2.15 -1.00; In 1.67 1.87 0.98; O -2.67 -0.66 0.72; O -2.35 2.18 -0.48; In 2.06 -1.93 1.70; O 2.18 -1.65 -1.99; O 1.17 -3.25 0.21", "over_the_lowest_site_eV": {"r²SCAN": 1.21, "HSE06": 1.23, "DD-PBE0": 1.24, "HISS": 1.34}, "share_of_the_network's_resistance_in_r²SCAN": {"100 °C": "28%", "400 °C": "11%"}, "notes": ["Converging it again in HSE06 moved an atom by 0.9 Å, to another structure, so that has no value."]}, {"step": "the proton moves to another O", "top": "a saddle", "sites": ["InW", "In2W"], "H_moves_Å": 2.14, "film's_change": {"furthest_move": "O by 0.90 Å", "move_over_0.5_Å": "2 O", "bonds_broken": "1 In–O", "bonds_made": "1 In–O and 1 W–O"}, "hydrogen": [{"nearest_O_Å": 1.143, "next_O_Å": 1.33, "between_those_O_Å": 2.46, "nearest_O's_metals": "W at 1.87 Å (5 O), In at 2.35 Å (6 O)", "Bader_charge_e": 0.64}], "atoms_within_3.5_Å_of_the_moving_H_xyz": "H 0.00 0.00 0.00; O 0.23 0.34 1.07; O -0.56 -0.21 -1.19; W -1.49 0.84 1.61; O -2.22 -0.75 1.49; O -1.91 2.02 0.31; O 1.86 2.11 -0.37; In 0.48 0.92 -2.65; In 2.18 1.54 1.58; W -2.16 -0.72 -2.18; O 3.09 -0.43 1.27; O -3.32 -0.38 -0.90; O 2.71 -1.74 -1.36", "imaginary_wavenumber_cm⁻¹": 807, "over_the_lowest_site_eV": {"r²SCAN": 1.28, "HSE06": 1.28, "DD-PBE0": 1.3, "HISS": 1.46, "HSE06, relaxed": 1.28}, "prefactor_from_r²SCAN's_lowest_site_THz": {"100 °C": 1100.0, "200 °C": 450.0, "300 °C": 260.0, "400 °C": 180.0}, "share_of_the_network's_resistance_in_r²SCAN": {"100 °C": "5%", "400 °C": "5%"}}, {"step": "the proton moves to another O", "top": "a saddle", "sites": ["In2W", "In2W"], "H_moves_Å": 2.29, "film's_change": {"furthest_move": "O by 0.34 Å", "bonds_made": "1 In–O"}, "hydrogen": [{"nearest_O_Å": 1.217, "next_O_Å": 1.24, "between_those_O_Å": 2.45, "nearest_O's_metals": "W at 2.05 Å (6 O), In at 2.13 Å (6 O), In at 2.43 Å (6 O)", "Bader_charge_e": 0.61}], "atoms_within_3.5_Å_of_the_moving_H_xyz": "H 0.00 0.00 0.00; O -0.44 -0.45 -1.05; O 0.27 0.48 1.11; In 0.15 2.36 0.15; O 1.23 -2.03 0.00; O 1.52 1.43 -1.19; In -1.74 0.31 1.68; W -0.58 -2.38 -0.38; O -1.85 1.66 -0.38; O -1.94 -1.54 0.51; In 1.42 -0.71 -2.05; In -2.22 0.74 -2.20; O 2.07 -0.87 2.46; W 1.81 0.92 2.68; O 0.19 -2.55 -2.21; O 1.93 2.37 1.55", "imaginary_wavenumber_cm⁻¹": 1015, "over_the_lowest_site_eV": {"r²SCAN": 1.29, "HSE06": 1.35, "DD-PBE0": 1.37, "HISS": 1.62, "HSE06, relaxed": 1.33}, "prefactor_from_r²SCAN's_lowest_site_THz": {"100 °C": 1500.0, "200 °C": 560.0, "300 °C": 300.0, "400 °C": 200.0}, "share_of_the_network's_resistance_in_r²SCAN": {"100 °C": "3%", "400 °C": "3%"}, "sets_the_barrier_in": ["r²SCAN", "HSE06", "DD-PBE0", "HISS"]}], "long-range_barrier_eV": {"r²SCAN": 1.29, "HSE06": 1.35, "DD-PBE0": 1.37, "HISS": 1.62, "HSE06, relaxed": 1.34}, "its_range_across_methods": {"eV": 0.33, "percent_of_their_mean": 24}, "that_barrier_plus_the_lowest_site's_formation_energy_eV": {"r²SCAN": 0.2, "HSE06": 0.34, "DD-PBE0": 0.7, "HISS": 0.75, "HSE06, relaxed": 0.39}, "level_(+1/−1)_between_the_lowest_forms,_with_H⁻_alone_at_−1,_from_the_conduction_edge_eV": {"r²SCAN": 0.91, "HSE06": 0.76, "DD-PBE0": 0.41, "HISS": 0.48, "HSE06, relaxed": 0.71}, "that_level_with_the_lower_of_H⁻_and_a_hydroxyl_beside_two_trapped_electrons_eV": {"r²SCAN": 0.35, "HSE06": 0.2, "DD-PBE0": -0.13, "HISS": 0.05, "HSE06, relaxed": 0.17}, "methods_agree_on_that_one's_sign": false, "diffusivity": {"100 °C": {"log10_of_D_in_cm²/s": {"r²SCAN": -18.1, "HSE06": -19.1, "DD-PBE0": -19.2, "HISS": -21.5, "HSE06, relaxed": -19.1}, "range_in_decades": 3.3, "log10_of_D_at_the_edge": {"r²SCAN": -18.1, "HSE06": -19.1, "DD-PBE0": -22.4, "HISS": -21.5, "HSE06, relaxed": -19.1}, "proton's_over_deuteron's_in_r²SCAN": 1.4}, "200 °C": {"log10_of_D_in_cm²/s": {"HSE06": -15.4, "DD-PBE0": -15.5, "HISS": -17.2, "HSE06, relaxed": -15.4}, "range_in_decades": 2.5, "log10_of_D_at_the_edge": {"HSE06": -15.4, "DD-PBE0": -17.8, "HISS": -17.2, "HSE06, relaxed": -15.4}, "proton's_over_deuteron's_in_r²SCAN": 1.4}, "300 °C": {"log10_of_D_in_cm²/s": {"r²SCAN": -12.5, "HSE06": -13.0, "DD-PBE0": -13.0, "HSE06, relaxed": -13.0}, "range_in_decades": 1.9, "log10_of_D_at_the_edge": {"r²SCAN": -12.5, "HSE06": -13.0, "HSE06, relaxed": -13.0}, "proton's_over_deuteron's_in_r²SCAN": 1.4}, "400 °C": {"log10_of_D_in_cm²/s": {"r²SCAN": -10.9, "HSE06": -11.3, "DD-PBE0": -11.3, "HISS": -12.5, "HSE06, relaxed": -11.2}, "range_in_decades": 1.5, "log10_of_D_at_the_edge": {"r²SCAN": -10.9, "HSE06": -11.3, "DD-PBE0": -12.6, "HISS": -12.5, "HSE06, relaxed": -11.2}, "proton's_over_deuteron's_in_r²SCAN": 1.4}}, "Arrhenius_fit_of_D": {"activation_energy_eV": {"r²SCAN": 1.2, "HSE06": 1.3, "DD-PBE0": 1.31, "HISS": 1.49, "HSE06, relaxed": 1.3}, "log10_of_D0_in_cm²/s": {"r²SCAN": -2.0, "HSE06": -1.6, "DD-PBE0": -1.6, "HISS": -1.3, "HSE06, relaxed": -1.5}}, "notes": ["The defect was undone at 70 minima of charge +1, and the film gained under 0.05 eV at each.", "At 3 of the converged sites and tops the run in relaxed HSE06 failed or moved away, so the HSE06 single point stands in, plus the others' mean change on relaxing."], "run_times": ["rough r²SCAN relaxations of a search, in our DFT code, 76 runs (165 atoms): 45 to 505 s each on 4 vCPUs (AMD EPYC, AMD EPYC 9755, Intel Xeon).", "rough r²SCAN searches for saddles, from guesses or nudged elastic bands, with their descents, in our DFT code, 393 runs (166 atoms): 134 to 3,890 s each on 4 vCPUs (AMD EPYC, AMD EPYC 9755, Intel Xeon).", "rough r²SCAN nudged elastic bands with twice the images, and their saddles and descents, in our DFT code, 2 runs (166 atoms): 634 to 1,112 s each on 8 vCPUs (AMD EPYC 9755).", "r²SCAN relaxation and single point, in our DFT code, 8 runs (166 atoms): 252 to 557 s each on 8 vCPUs (AMD EPYC, AMD EPYC 9755).", "single points in HSE06, DD-PBE0, HISS, with the search for lower states, in our DFT code, 19 runs (166 atoms): 44 to 56 s each on one H100.", "HSE06 relaxation and single point, in our DFT code, 8 runs (166 atoms): 25 to 37 s each on one H100.", "the whole cell's rough r²SCAN force constants, by finite differences, in our DFT code, 18 runs (166 atoms): 131 to 199 s each on one H100.", "r²SCAN saddle search and single point, in our DFT code, 11 runs (166 atoms): 360 to 616 s each on 8 vCPUs (AMD EPYC, AMD EPYC 9755).", "HSE06 saddle search and single point, in our DFT code, 9 runs (166 atoms): 39 to 58 s each on one H100.", "the molecule H₂ in each method, in our DFT code (2 atoms): 44 s on one H200."]}